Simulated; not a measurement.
{"formula": "Mo2S3", "space_group": "P2_1/m", "property": "relaxed structure and ground state", "method": {"name": "r²SCAN0", "program": "dft", "in_general": "The crystal is relaxed with density functional theory in a plane-wave PAW code, using r²SCAN0, a hybrid of r²SCAN with a quarter of exact exchange, with spin. DFT starts from a learned potential's guess (PET-MAD or PET-OMat) where that lies near the starting structure, and from the starting structure too where the guess goes far. A few collinear magnetic orders are tried wherever a moment survives, and the relaxation keeps the starting symmetry unless such an order lowers it. All this is at 0 K, for perfectly ordered crystals, without zero-point energy, spin–orbit coupling, a Hubbard U or long-range dispersion forces. Here r²SCAN relaxes each crystal first and searches its magnetic orders. r²SCAN0 then relaxes it again on a coarser k-mesh, and its energy is corrected to the usual mesh by the change that r²SCAN shows between the two. In HSE06, where we tested it, that leaves an error of about 2 meV per atom in an insulator, and up to 20 in a metal. Where both functionals give a crystal no moments and a gap of over 0.15 eV, and r²SCAN shows that the coarser mesh displaces its structure, that is corrected in the same way."}, "notes": ["r²SCAN0 began from r²SCAN's result, and ran on a coarser k-mesh. Its energy is corrected to the usual mesh by the change that r²SCAN shows between the two, which in a metal leaves it uncertain by 5 to 20 meV per atom."], "structure": {"cell": {"a": 6.076, "b": 3.226, "c": 8.625, "beta": 102.24}, "sites": [["Mo", "2e", 0.1038, 0.25, 0.1225], ["Mo", "2e", 0.3203, 0.25, 0.5137], ["S", "2e", 0.5049, 0.25, 0.3031], ["S", "2e", 0.7253, 0.25, 0.0116], ["S", "2e", 0.9711, 0.25, 0.6613]], "relaxed_in": "r²SCAN0", "starting_structure": "a measured one from the Crystallography Open Database", "before_relaxation": {"space_group": "P2_1/m", "cell": {"a": 6.092, "b": 3.208, "c": 8.634, "beta": 102.43}, "sites": [["Mo", "2e", 0.108, 0.25, 0.132], ["Mo", "2e", 0.31, 0.25, 0.509], ["S", "2e", 0.505, 0.25, 0.303], ["S", "2e", 0.729, 0.25, 0.016], ["S", "2e", 0.963, 0.25, 0.661]]}}, "values": {"volume_Å3_per_atom": 16.52, "density_g_per_cm3": 5.79, "formation_energy_eV_per_atom": -0.824, "band_gap_eV": 0.0, "magnetic_order": "ferromagnetic", "net_spin_moment_μB_per_formula_unit": 0.83, "largest_atomic_spin_moment_μB": 0.49}, "measured": ["Measured at an unlisted temperature: a = 6.092 Å, b = 3.208 Å, c = 8.634 Å and β = 102.43° (Journal of Solid State Chemistry 2, 188, 1970; COD 1527605). The relaxed volume is 0.3% larger. In the measured cell, the relaxed fractional coordinates put every atom within 0.08 Å of its measured place. One Mo atom's 2 nearest Mo in the measured crystal lie at a mean of 2.87 Å, and in the relaxed one the same atoms lie at a mean of 2.74 Å. Either the calculation or the measurement may be at fault, since published coordinates are often much less sure than the cell."], "notes_on_the_results": {"notes": ["Relaxed Mo₂S₃: space group P2_1/m, 10 atoms in the primitive cell, 16.52 Å³ per atom, 5.79 g/cm³", "Neighbours: Mo1 has 6 S at 2.30 to 2.60 Å and 4 Mo (2 at 2.74 and 2 at 3.23 Å) [MoS₆ octahedron, uneven bonds, angles 77 to 108°]. Mo2 has 6 S at 2.33 to 2.70 Å and 4 Mo (2 at 2.77 and 2 at 3.23 Å) [MoS₆ octahedron, uneven bonds, angles 76 to 108°]. S1 has 4 Mo (1 at 2.33, 2 at 2.35 and 1 at 2.60 Å). S2 has 3 Mo (1 at 2.30 and 2 at 2.35 Å). S3 has 5 Mo (2 at 2.58, 2 at 2.62 and 1 at 2.70 Å).", "Formation energy: −0.824 eV per atom, from bcc Mo (space group Im-3m) and orthorhombic S₈ (space group Fddd).", "Magnetism: ferromagnetic, with a net moment of 0.83 μB per formula unit (μ₀M = 0.118 T). The moments within atomic spheres, whose radii are about 0.4 of each atom's shortest bond and so grow with it, are Mo1 0.11, Mo2 0.49 μB. This order is the lowest that a search in r²SCAN found from seven collinear starts. In r²SCAN itself, the state without moments lies 3.5 meV per magnetic atom above parallel spins.", "r²SCAN had relaxed the crystal to 16.70 Å³ per atom.", "Band gap (r²SCAN0): none, so it is a metal."]}, "run_times": {"this_calculation": ["r²SCAN single point, 5 runs (10 atoms): from 6 s (192 k-points, light settings) to 14 s (96 k-points, spin-polarised) on 4 vCPUs (AMD EPYC), summing to 50 s.", "r²SCAN single point, 16 runs: from 4 s (10 atoms, 192 k-points, spin-polarised, light settings) to 38 s (20 atoms, 264 k-points, spin-polarised) on 16 vCPUs, summing to 3.4 min.", "r²SCAN relaxation, 2 runs (10 atoms): 17 s (240 k-points, spin-polarised, 7 steps) and 18 s (528 k-points, 6 steps) on 16 vCPUs (AMD EPYC).", "r²SCAN+U single point, 8 runs (10 atoms): from 8 s to 38 s (both of those: 60 k-points, spin-polarised) on 4 vCPUs (AMD EPYC), summing to 2.0 min.", "r²SCAN+U single point, 32 runs (spin-polarised): from 6 s (10 atoms, 216 k-points, light settings) to 43 s (20 atoms, 96 k-points, light settings) on 16 vCPUs, summing to 7.3 min.", "r²SCAN+U search for the lowest filling of the orbitals (10 atoms, 18 k-points, spin-polarised, light settings): 92 s on 4 vCPUs (AMD EPYC).", "r²SCAN+U single point (10 atoms, 192 k-points, spin-polarised, light settings): 1.7 min on 16 vCPUs (AMD EPYC).", "r²SCAN0 single point, 8 runs: from 76 s (10 atoms, 96 k-points) to 65 min (20 atoms, 48 k-points, spin-polarised) on 16 vCPUs, summing to 1.9 h.", "PBEsol+U single point, 10 runs (spin-polarised): from 4 s to 17 s (both of those: 10 atoms, 18 k-points) on 4 vCPUs (AMD EPYC), summing to 88 s.", "PBEsol+U search for the lowest filling of the orbitals, 2 runs (spin-polarised, light settings): 19 s (20 atoms, 15 k-points) and 57 s (10 atoms, 18 k-points) on 4 vCPUs (AMD EPYC).", "r²SCAN0 relaxation, 4 runs: from 6.8 min (10 atoms, 96 k-points, 8 steps) to 78 min (20 atoms, 48 k-points, spin-polarised, 6 steps) on 16 vCPUs, summing to 2.7 h.", "Together these used 76 vCPU-hours."]}}